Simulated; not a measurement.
{"formula": "Ta4Ga2C", "space_group": "Pbam", "property": "Bader charges", "method": {"name": "r²SCAN, with Bader's analysis of the density", "program": "our DFT code", "known_error": "In our tests on over 100 crystals, our DFT code's and VASP's mean charges of an element differed by 0.01 e in the median, and by about 0.3 e at most, in perchlorates, where our DFT code's match a calculation with all the electrons."}, "notes": ["Sites are numbered by element in the order of the structure's list, and are given only where an element's atoms differ by 0.05 e or more.", "A Bader charge is not an oxidation state: in a salt it's usually smaller, and in an alloy it also counts how the atoms share the space.", "Our own script averages the atoms' charges, and gives any maximum of the density on a bond between two like atoms of a non-metal or metalloid to those atoms.", "Electrons between the atoms, as in an electride, count as an atom's unless the density has a maximum there.", "The values leave out spin–orbit coupling."], "structure": {"cell": {"a": 7.219, "b": 9.908, "c": 3.076}, "sites": [["Ta", "4g", 0.18, 0.0786, 0], ["Ta", "4h", 0.139, 0.8031, 0.5], ["Ga", "4g", 0.0616, 0.3715, 0], ["C", "2b", 0, 0, 0.5]], "relaxed_in": "r²SCAN", "starting_structure": "a calculated one from the Alexandria database"}, "values": {"mean_charges_e": {"Ta": 0.87, "Ga": -0.7, "C": -2.06}, "charges_of_unlike_sites_e": {"Ta1": 1.0, "Ta2": 0.73}, "mean_basin_volumes_Å3": {"Ta": 15.8, "Ga": 17.8, "C": 11.1}}, "ground_state": {"method": "r²SCAN", "program": "our DFT code", "energy_above_hull_meV_per_atom": 120, "magnetic_order": "none"}, "run_times": {"this_property": ["Our DFT code, r²SCAN single point with Bader charges (14 atoms, 384 k-points): 21 s on 16 vCPUs (AMD EPYC)."]}}